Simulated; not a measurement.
{"formula": "MgCd2Te3", "space_group": "Cc", "property": "point defect", "of": {"defect": "Te vacancy", "site": ["Te", "4a", 0.3715, 0.0836, 0.1244]}, "method": {"name": "HSE06 supercell at one k-point, with the atoms held where r²SCAN+rVV10 left them after a search in PBEsol, and corrected for its size", "program": "VASP 6.6.1, with our DFT code for the band gap and the permittivities, and pydefect 0.10.1 for the correction", "known_error": "Seven anion vacancies' levels were 0.5 eV from measured ones on average."}, "notes": ["Charges from +2 to −4 were calculated, in a supercell of 48 atoms whose images lie 12.1 Å apart. There, at one mean-value k-point, away from Γ, VASP relaxed 21 defect structures with PBEsol, and then, with r²SCAN+rVV10, the best at each charge that the defect held. A relaxation stops, often at its first step in the second functional, once it is predicted to gain under 4 meV more in the first or 8 meV in the second, and that gain is counted. One that runs out of steps may have up to 50 meV left. The size correction (after Kumagai and Oba) uses a static permittivity of 9.1 to 9.2 by axis. Of three sites it is on the one that is lowest at a charge of +2, by 0.01 and 0.16 eV in PBEsol. Its other charges were started only there, and on another site its levels may differ.", "Only the nearest neighbours are listed, so longer bonds may be left out.", "The remaining notes are on the crystal's structure and ground state.", "The gap in r²SCAN+rVV10 is typically 20 to 30% too narrow, by our tests.", "With spin–orbit coupling a gap in r²SCAN+rVV10 is usually too narrow, so it needn't be nearer the real one than the gap without."], "caution": "Some of these results are doubtful; see the notes after them.", "structure": {"cell": {"a": 7.946, "b": 13.766, "c": 7.953, "beta": 109.47}, "sites": [["Mg", "4a", 0, 0.0829, 0], ["Cd", "4a", 0.0007, 0.2493, 0.5018], ["Cd", "4a", 0.0013, 0.4166, 0.0012], ["Te", "4a", 0.3715, 0.0836, 0.1244], ["Te", "4a", 0.3776, 0.2522, 0.6251], ["Te", "4a", 0.3784, 0.4189, 0.1291]], "relaxed_in": "r²SCAN+rVV10", "starting_structure": "a calculated one from the Alexandria database"}, "values": {"host_band_gap_eV": 2.15, "stable_charges": [2, 0, -2], "further_charges_may_be_stable": true, "transition_levels": [{"charges": "+2/0", "above_valence_band_eV": 1.2, "below_conduction_band_eV": 0.95}, {"charges": "0/-2", "above_valence_band_eV": 1.99, "below_conduction_band_eV": 0.16}]}, "ground_state": {"method": "r²SCAN+rVV10", "program": "our DFT code", "energy_above_hull_meV_per_atom": 2, "magnetic_order": "none"}, "notes_on_the_results": {"notes": ["VASP then ran HSE06 on six of the defect's structures and on the perfect cell, with the atoms held. Those are the states that were stable in r²SCAN or might become so, and the hybrid hasn't tested any other charge. The valence-band top is the perfect cell's highest level, moved by r²SCAN's step from its k-point to the true top, and the gap of 2.1 eV is HSE06's by our DFT code. These values leave out spin–orbit coupling, which narrows the ground state's gap by 0.26 eV.", "As the Fermi level rises through the gap, the defect's charge goes from +2 to 0, then −2. (+2/0) lies 1.20 eV above the valence-band top and 0.95 eV below the conduction-band bottom. It takes more than one electron at once (negative U), and there the charge +1 lies 0.48 eV higher. (0/−2) lies 1.99 eV above the valence-band top and 0.16 eV below the conduction-band bottom. It takes more than one electron at once, but there the charge −1 lies 0.08 eV higher, so near that a negative U isn't shown.", "Counting from the valence-band top, the study from r²SCAN+rVV10's energies, in the same gap, has (+2/0) at 0.99 eV; (0/−2) at 1.84 eV.", "At a charge of +2, its nearest Mg (at first 2.78 Å away) moves about 0.7 Å outwards, and its 3 nearest Cd (at first 2.82 Å away) move about 0.75 Å outwards. At a charge of 0, its nearest Mg (at first 2.78 Å away) moves about 0.15 Å outwards, and its 3 nearest Cd (at first 2.82 Å away) move by up to 0.7 Å outwards and 0.9 Å inwards. At a charge of −2, one Cd atom nearby moves 1.1 Å towards the site, and then has 2 Cd at 2.78 to 3.35 Å and 3 Te at 3.02 to 3.31 Å, while 2 other Cd atoms move 0.7 to 1.1 Å towards the site.", "That near the conduction-band bottom, and at so high a charge, (0/−2) may not lie in the gap at all, given the error of the correction for the cell's size."]}, "run_times": {"this_property": ["Our DFT code, r²SCAN single point, 2 runs (12 atoms): 16 s (3×3×3 k-mesh) and 43 s (96 k-points) on 4 vCPUs (Intel Xeon 6975P-C).", "Our DFT code, r²SCAN single point with band energies, 3 runs (12 atoms): from 18 s (3×3×3 k-mesh, bands at 5 k-points) to 40 s (3×3×3 k-mesh, bands at 80 k-points) on 4 vCPUs, summing to 88 s.", "Our DFT code, HSE06 single point (12 atoms, 3×3×3 k-mesh): 2.4 min on 16 vCPUs (AMD EPYC).", "Our DFT code, r²SCAN DFPT Γ-point phonons, permittivity and Born charges with their ground state (12 atoms, 36 k-points, 180-point k-mesh for the density and further k-points of its own for the field's response): 11 s on one H100 GPU.", "pydefect, finite-size charge corrections, 35 runs: 2 to 4 s each on 4 vCPUs, summing to 80 s.", "Its runs, timed or not, include those on the perfect crystal, and the semilocal search for the defect's structures."]}}